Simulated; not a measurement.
{"formula": "Nb2O5", "space_group": "I4/mmm", "property": "Seebeck coefficient against doping and temperature", "of": {"carriers": "holes"}, "method": {"name": "Boltzmann equation at a constant relaxation time, on r²SCAN's bands with spin–orbit coupling", "program": "The DFT code and BoltzTraP2 26.3.1", "known_error": "In our only tests with gaps over 1 eV in r²SCAN, on three oxides and TiCoSb, whose gaps reach 2.2 eV, it fell short of all 14 measured coefficients, typically by a third. Our checks add no k-points between the lines that a note describes, so a value can occasionally be off by several times what they show, above all where many bands cross near an edge, as in a supercell."}, "notes": ["Each mass is that of one parabolic band with as many holes and the same conductivity or Seebeck coefficient.", "While one sign of carrier conducts, the coefficient depends on how the relaxation time changes with energy, and not on its length. The second set of values has scattering in proportion to the density of states, which in doped crystals missed measurements by more, nearly always falling short, and sometimes had the wrong sign.", "Doping only moves the Fermi level in the static crystal's bands, which is crude at 10²¹ per cm³. Phonon drag and polarons are left out, and whether the crystal can be so doped or so heated isn't calculated.", "The remaining notes are on the crystal's structure and ground state.", "A real form can lie above another if it is made at high pressure or temperature. DFT can also misrank two forms, as r²SCAN puts rutile above anatase, and hcp Co above bcc.", "The gap in r²SCAN is typically 20 to 30% too narrow, by our tests."], "caution": "Some of these results are doubtful; see the notes after them.", "structure": {"cell": {"a": 20.457, "c": 3.802}, "sites": [["Nb", "8i", 0.1313, 0, 0], ["Nb", "8i", 0.4003, 0, 0], ["Nb", "16l", 0.1351, 0.2662, 0], ["O", "8h", 0.0698, 0.0698, 0], ["O", "8h", 0.2061, 0.2061, 0], ["O", "8j", 0.0665, 0.5, 0], ["O", "8j", 0.3554, 0.5, 0], ["O", "16l", 0.0693, 0.2099, 0], ["O", "16l", 0.0687, 0.3475, 0], ["O", "16l", 0.2104, 0.3513, 0]], "relaxed_in": "r²SCAN", "starting_structure": "a calculated one from the Materials Project"}, "values": {"net_doping_per_cm3": [1e+18, 1e+19, 1e+20, 1e+21], "seebeck_coefficient_microvolt_per_K": {"300 K": [753, 555, 358, 167], "600 K": [810, 611, 412, 211], "900 K": [830, 631, 432, 230]}, "seebeck_coefficient_with_scattering_by_density_of_states_microvolt_per_K": {"300 K": [739, 540, 344, 174], "600 K": [839, 640, 442, 247], "900 K": [859, 661, 462, 259]}, "seebeck_coefficient_by_axis_microvolt_per_K": {"a": {"300 K": [794, 596, 399, 198], "600 K": [826, 627, 428, 222], "900 K": [873, 676, 478, 280]}, "c": {"300 K": [753, 555, 357, 167], "600 K": [809, 611, 412, 211], "900 K": [829, 630, 432, 229]}}, "conductivity_over_relaxation_time_1e18_per_ohm_m_s": {"300 K": [0.0022, 0.022, 0.22, 2.3], "600 K": [0.0024, 0.024, 0.24, 2.5], "900 K": [0.0026, 0.026, 0.26, 2.7]}, "conductivity_over_relaxation_time_by_axis_1e18_per_ohm_m_s": {"a": {"300 K": [3.2e-05, 0.00032, 0.0033, 0.041], "600 K": [4.4e-05, 0.00044, 0.0045, 0.048], "900 K": [5.4e-05, 0.00054, 0.0054, 0.058]}, "c": {"300 K": [0.0064, 0.064, 0.65, 6.8], "600 K": [0.0072, 0.072, 0.72, 7.5], "900 K": [0.0077, 0.077, 0.78, 8.0]}}, "fermi_level_below_the_valence_band_top_eV": {"300 K": [-0.17, -0.11, -0.05, 0.03], "600 K": [-0.38, -0.26, -0.14, 0.0], "900 K": [-0.59, -0.41, -0.23, -0.03]}, "conductivity_mass_in_electron_masses": {"300 K": [13, 13, 13, 12], "600 K": [12, 12, 12, 11], "900 K": [11, 11, 11, 10]}, "seebeck_mass_in_electron_masses": {"300 K": [7.5, 7.5, 7.5, 7.2], "600 K": [5.8, 5.8, 5.7, 5.3], "900 K": [4.5, 4.5, 4.5, 4.1]}, "highest_power_factor_over_relaxation_time_1e10_W_per_m_K2_s": {"300 K": 6.4, "600 K": 11, "900 K": 14}, "doping_at_that_power_factor_per_cm3": {"300 K": 1e+21, "600 K": 1e+21, "900 K": 1e+21}, "seebeck_coefficient_at_that_power_factor_microvolt_per_K": {"300 K": 167, "600 K": 211, "900 K": 230}, "gap_of_these_bands_eV": 1.98}, "ground_state": {"method": "r²SCAN", "program": "dft", "energy_above_hull_meV_per_atom": 16, "magnetic_order": "none"}, "notes_on_the_results": {"notes": ["The holes are so heavy that they may hop rather than move in bands, which the calculation assumes.", "The bands have a gap of 1.98 eV, against a gap of 1.98 eV without spin–orbit coupling.", "The sums count the calculated bands' states within 1.2 eV of the band edges, with BoltzTraP2's limit on the Fermi function's argument (fd._FD_XMAX) set to 60. For the second set, our script finds the mean squared velocity at each energy in bins of 0.005 meV, on up to eight randomly shifted k-meshes.", "BoltzTraP2 interpolated the bands from 183 k-points that symmetry leaves distinct, and misses further points near the edges by about 1 meV. The crystal's lattice planes lie up to 14.5 Å apart, so each k-point near a band edge was put on a line of 16 across the zone, at right angles to those planes. As a check, the sums were repeated with lines of half as many, with other random shifts. That changes the given tables of Seebeck coefficients and conductivities by 1% or less, with a coefficient's size taken as at least 86 μV/K and at most 500.", "The values without an axis are for grains of all orientations side by side. It can conduct under 5% as well in the plane of a and b as it does at best, so the coefficient there is of little use.", "The highest power factor is sought among the dopings of 10¹⁷ to 10²¹ per cm³ that give the coefficient the carriers' own sign, and leave the Fermi level within 0.5 eV of the gap. At 300, 600 and 900 K it is still rising at one of those limits.", "The remaining notes are on the crystal's structure and ground state.", "The crystal lies 16 meV per atom above another structure of this formula, a measured one (COD 1528678) in space group C2/c."]}, "run_times": {"this_property": ["r²SCAN+SOC single point with band energies, 3 runs (56 atoms, 12 k-points): from 51 s (bands at 8 k-points) to 2.2 min (bands at 51 k-points) on 16 vCPUs (AMD EPYC), summing to 4.0 min.", "r²SCAN+SOC single point with band energies, 2 runs (56 atoms, 12 k-points): 2.6 min (bands at 76 k-points) and 8.3 min (bands at 77 k-points) on 16 vCPUs (Intel Xeon).", "BoltzTraP2, band interpolation and Boltzmann transport, 2 runs (56 atoms, 28 bands): 13 s (92 irreducible k-points) and 14 s (183 irreducible k-points) on 4 vCPUs (AMD EPYC).", "Together these used 4.0 vCPU-hours."]}}